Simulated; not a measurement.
{"formula": "Sr2CaNpN4", "space_group": "Fmm2", "property": "magnetic ground state among collinear orders", "method": {"name": "r²SCAN", "program": "dft", "known_error": "On compounds of Ce, Yb and the actinides in our tests, it told rightly whether a magnet has a net moment or is an antiferromagnet in 29 of 41, and gave moments to 30 of 43 that have no magnetic order."}, "notes": ["The moments are spins alone, and a site's is that within a sphere whose radius is about 0.4 of its atom's shortest bond.", "A label such as N1 counts that element's sites, in the structure's order.", "The values with spin–orbit coupling rest on a further run, with no atom moved and the spins started along c. All the others leave it out. A small change in an actinide's spin doesn't show that the coupling matters little.", "A partly filled 5f shell has several states in r²SCAN, and a calculation can end in one that is up to 0.1 eV per atom above the lowest, with another gap and another ranking of the magnetic orders.", "The moments on neptunium are the spins alone, without the orbital moment, which opposes the spin and is usually as large or larger. The real moments on neptunium, and their order, may be quite different, or they may vanish.", "The fillings of the 5f orbitals in these states weren't compared, so some of the difference between them may not be a coupling of the spins.", "r²SCAN puts the filled 5f levels of neptunium too high and the empty ones too low, so the real gap may be much wider than r²SCAN's.", "With spin–orbit coupling a gap in r²SCAN is usually too narrow, so it needn't be nearer the real one than the gap without."], "caution": "Some of these results are doubtful; see the notes after them.", "values": {"magnetic_order": "antiferromagnetic", "kind_of_order_is_decided_in_this_method": true, "net_moment_μB_per_formula_unit": 0.0, "site_moments_μB": {"Np": [1.05, -1.05], "N1": [0.05, -0.05]}, "with_spin_orbit": {"sizes_of_spin_moments_μB": {"Np": 0.96}}, "without_it_on_the_same_k_points": {"sizes_of_spin_moments_μB": {"Np": 1.05}}, "list_of_orders": [{"order": "the ground state's order (spins opposed in all of the Np–Np pairs at 4.95 Å and half at 6.40 Å)", "energy_meV_per_magnetic_atom": -22}, {"order": "spins opposed in half of the Np–Np pairs at 4.95 Å and 1/4 at 6.40 Å", "energy_meV_per_magnetic_atom": -11.3}, {"order": "spins opposed in half of the Np–Np pairs at 4.95 Å and half at 6.40 Å", "energy_meV_per_magnetic_atom": -11.1}, {"order": "spins opposed in half of the Np–Np pairs at 4.95 Å and 3/4 at 6.40 Å", "energy_meV_per_magnetic_atom": -11.1}, {"order": "parallel spins", "energy_meV_per_magnetic_atom": 0}]}, "structure": {"cell": {"a": 6.992, "b": 10.733, "c": 6.991}, "sites": [["Sr", "8b", 0.25, 0.25, 0], ["Ca", "4a", 0, 0, 0.2497], ["Np", "4a", 0, 0, 0.747], ["N", "8c", 0, 0.1826, 0.7502], ["N", "8d", 0.2447, 0, 0.5048]], "relaxed_in": "r²SCAN", "starting_structure": "a calculated one, made by putting other elements into a structure from the Materials Project or the Crystallography Open Database and relaxing it with the learned potential PET-OMat"}, "ground_state": {"method": "r²SCAN", "program": "dft", "energy_above_hull_meV_per_atom": 36}, "notes_on_the_results": {"notes": ["By their coarse meshes of k-points, the list's energies can be several meV off.", "Spins are opposed in all of the Np–Np pairs at 4.94 Å and in half at 6.40 Å. The spins form alternating (100) layers, 3.5 Å apart. The pairs that N bridges at over 140° are Np–N–Np at 4.94 Å (179°), all opposed.", "This is the lowest state found from eight collinear starts. The list's distances and energies, per Np, are from rougher runs with fewer k-points, on the structure relaxed from parallel spins. With the two compared states relaxed and with the full k-points, this state lies 22 meV per Np below parallel spins. The list leaves out further states, from +0.7 up."]}}